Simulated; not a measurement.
{"formula": "CaGeO3", "space_group": "C2/c", "property": "lattice thermal conductivity", "of": {"temperature_K": 300}, "method": {"name": "the phonons' Boltzmann equation with three-phonon, four-phonon and isotope scattering, and wave-like tunnelling between branches, on forces from r²SCAN", "program": "The DFT code, phono3py 4.13 and FourPhonon 1.3, with our own scripts for the force constants", "known_error": "In our test of r²SCAN near 300 K on 44 crystals that are bonded in three dimensions, it lay typically 13% above single crystals' measured values and 50% above polycrystals', and one in ten was off by a factor of 2."}, "notes": ["The crystal is taken as perfectly ordered, and any mixing of its elements on one kind of site, as in a solid solution, would usually lower the conductivity, and greatly if their masses differ widely.", "The conductivity is a mean over directions, for the perfect lattice as it is at 0 K, whether or not that survives to this temperature.", "The force constants were fitted to the forces in 70 randomly displaced supercells, with Born charges found by perturbation theory with r²SCAN.", "The strongest bonds set the cubic forces' share, which says little of a loosely held atom.", "The carriers' medians are weighted by the heat that each mode carries, and that of the free path needn't be the product of the other two. These medians follow whichever modes still carry the heat, so more scattering can raise them.", "Branches are counted from the lowest at each wavevector.", "The phonons' mesh has 350 wavevectors, and a listed mode's share of the heat is that of all its equivalent wavevectors together. The modes nearest Γ also stand for the longer waves that the mesh misses, so their shares, and those of the lowest frequencies, depend on the mesh.", "Tunnelling between branches is in the conductivity, and is left out of the shares of the heat and of the medians.", "An element's sites are numbered in the order in which the structure lists them.", "Wavevectors q are in the reciprocal axes of the conventional cell.", "The remaining notes are on the crystal's structure and ground state.", "The gap in r²SCAN is typically 20 to 30% too narrow, by our tests."], "structure": {"cell": {"a": 10.373, "b": 9.636, "c": 5.481, "beta": 102.03}, "sites": [["Ca", "4e", 0, 0.0959, 0.25], ["Ca", "4e", 0, 0.6958, 0.25], ["Ge", "8f", 0.2107, 0.4065, 0.2691], ["O", "8f", 0.1194, 0.0997, 0.6559], ["O", "8f", 0.1278, 0.2629, 0.139], ["O", "8f", 0.1493, 0.457, 0.5432]], "relaxed_in": "r²SCAN", "starting_structure": "a calculated one from the Alexandria database"}, "values": {"conductivity_W_per_m_K": 4.9, "conductivity_by_axis_W_per_m_K": {"a": 4.4, "b": 3.7, "c": 6.3}, "principal_conductivities_W_per_m_K": [3.7, 4.4, 6.6], "isotopically_pure_conductivity_W_per_m_K": 4.9, "conductivity_in_100_nm_grains_W_per_m_K": 3.7, "conductivity_by_axis_within_one_100_nm_grain_W_per_m_K": {"a": 3.4, "b": 2.7, "c": 5.0}, "frequency_below_which_heat_is_carried_in_100_nm_grains_cm-1": {"50%": 89, "90%": 275}, "percent_of_heat_by_the_lowest_three_branches_in_100_nm_grains": 51, "lattice_thermal_diffusivity_mm2_per_s": 2.1, "isochoric_heat_capacity_MJ_per_m3_K": 2.33, "heat_carriers": {"median_free_path_nm": 19, "median_speed_km_per_s": 3.0, "median_lifetime_ps": 6.3, "percent_of_heat_capacity_that_carries_half_the_heat": 1.2}, "frequency_below_which_heat_is_carried_cm-1": {"50%": 70, "90%": 237}, "percent_of_heat_by_frequency_cm-1": {"0 to 50": 31, "50 to 100": 35, "100 to 150": 13, "150 to 200": 7, "200 to 250": 4, "250 to 300": 3, "300 to 350": 2, "over 350": 4}, "percent_of_heat_by_branch": {"1": 23, "2": 21, "3": 18, "4": 5, "5": 5, "6": 2, "7 to 60": 26}, "modes_that_carry_the_most_heat": [{"branch": 3, "at": "q = (0, 0, 1/7)", "equivalent_wavevectors": 2, "frequency_cm-1": 62, "speed_km_per_s": 6.8, "lifetime_ps": 19, "percent_of_heat": 4.0}, {"branch": 3, "at": "q = (1/5, 0, 0)", "equivalent_wavevectors": 2, "frequency_cm-1": 43, "speed_km_per_s": 6.5, "lifetime_ps": 28, "percent_of_heat": 3.6}, {"branch": 1, "at": "q = (0, 1/5, 0)", "equivalent_wavevectors": 2, "frequency_cm-1": 25, "speed_km_per_s": 3.5, "lifetime_ps": 75, "percent_of_heat": 3.1}, {"branch": 3, "at": "q = (0, 1/5, 0)", "equivalent_wavevectors": 2, "frequency_cm-1": 36, "speed_km_per_s": 5.0, "lifetime_ps": 27, "percent_of_heat": 2.2}, {"branch": 1, "at": "q = (1/5, 1/5, 0)", "equivalent_wavevectors": 4, "frequency_cm-1": 27, "speed_km_per_s": 2.9, "lifetime_ps": 45, "percent_of_heat": 2.2}, {"branch": 2, "at": "q = (0, 0, 1/7)", "equivalent_wavevectors": 2, "frequency_cm-1": 31, "speed_km_per_s": 3.4, "lifetime_ps": 38, "percent_of_heat": 1.9}, {"branch": 3, "at": "q = (1/5, 1/5, 0)", "equivalent_wavevectors": 4, "frequency_cm-1": 59, "speed_km_per_s": 5.5, "lifetime_ps": 8.7, "percent_of_heat": 1.6}, {"branch": 2, "at": "q = (1/5, 1/5, 0)", "equivalent_wavevectors": 4, "frequency_cm-1": 34, "speed_km_per_s": 3.6, "lifetime_ps": 20, "percent_of_heat": 1.5}], "heat_capacity_weighted_anharmonic_linewidth_percent_of_frequency": 1.9, "cubic_forces_at_classical_thermal_displacements_percent_of_harmonic": 16, "four_phonon_percent_of_heat_carrying_phonons_scattering": 9, "tunnelling_percent_of_conductivity": 10}, "ground_state": {"method": "r²SCAN", "program": "dft", "energy_above_hull_meV_per_atom": 14, "magnetic_order": "none"}, "notes_on_the_results": {"notes": ["The direction of the lowest principal value lies along b.", "The conductivity would be 10% higher without four-phonon scattering, and unchanged in the relaxation-time approximation.", "Our own correction for the longest sound waves, which phono3py's mesh samples poorly, gives 13% of the conductivity.", "The grains' walls are taken to scatter every phonon. The conductivity in grains includes 0.49 W/(m K) of tunnelling, which was calculated again with the walls' scattering added to the modes' widths. The values by axis within one grain include tunnelling.", "Tunnelling isn't calculated again for the mean values without four-phonon scattering and with one isotope of each element, but is held at 0.49 W/(m K).", "By the fitted force constants, the lowest optical mode at Γ is 69 cm⁻¹, with 59% of its kinetic energy on Ge, 23% on O and 18% on Ca (13% on Ca1); and the lowest mode of the waves that double the cell, at q = (1/2, 1/2, 0), is 50 cm⁻¹, with 53% of its kinetic energy on Ge, 28% on O (15% on O3) and 20% on Ca. A mode can be low because its atoms are heavy, so these shares needn't show which atom is held most loosely.", "A separate calculation of its harmonic spectrum, by frozen waves, found no imaginary mode at its own wavevectors.", "The remaining notes are on the crystal's structure and ground state.", "The crystal lies 14 meV per atom above another structure of this formula, one from the Materials Project in space group I4_1/a."]}, "run_times": {"this_property": ["Drawing of randomly displaced supercells: 3 s on 4 vCPUs (Intel Xeon).", "r²SCAN single point, 70 runs: from 8 s (100 atoms, 2 k-points) to 25 s (100 atoms, 2×2×2 k-mesh) on 16 vCPUs (AMD EPYC), summing to 16 min.", "r²SCAN single point, 4 runs (60 atoms, 4 k-points): 17 to 20 s each on 4 vCPUs (AMD EPYC), summing to 73 s.", "r²SCAN DFPT permittivity and Born charges with their ground state (20 atoms, 40 k-points, further k-points of its own for the field's response): 24 s on 16 vCPUs (AMD EPYC).", "phono3py and FourPhonon, phonon Boltzmann transport with three-phonon scattering and randomly sampled four-phonon processes, after a fit of force constants to given forces (20 atoms, 350 three-phonon q-points): 4.8 min on 16 vCPUs (AMD EPYC).", "Together these used 5.9 vCPU-hours."]}}